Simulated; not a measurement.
{"property": "hyperfine couplings of a paramagnetic defect, as ESR and ENDOR would see them", "host": "monoclinic HfO₂", "formula": "HfO2", "defect": "Si on a site of Hf next to Si on a site of Hf", "symbol": "Si_Hf–Si_Hf", "charge": 1, "spin_S": "1/2", "method": "Every coupling is calculated by DFT, and not measured, in the plane-wave PAW program VASP 6.6.1 (a patched build), with the tensors as in Szász, Hornos, Marsman and Gali (Phys. Rev. B 88, 075202). Each is under its method's name: the screened hybrid HSE06; DD-PBE0, an unscreened hybrid with a share of 1/ε∞ = 0.22 of exact exchange (with ε∞ from r²SCAN in our DFT code); the meta-GGA r²SCAN; or the GGA PBEsol. With less exact exchange a trapped carrier tends to spread further. The cell has 144 sites, on r²SCAN's lattice from our DFT code, with the Γ point alone, a cutoff of 400 eV and the PAW files Hf_sv, O and Si_GW. The starting structure and the spin came from an earlier search over sites, shapes and spins, in r²SCAN and HSE06 in our DFT code. HSE06 relaxed it at that spin, aiming at forces under 0.05 eV/Å. Each method was then made self-consistent at that one structure and spin, from HSE06's orbitals. The contact term includes VASP's perturbative term for the core's polarisation at O, which VASP finds with a GGA's potential in every method. It leaves out the frozen core's polarisation at Hf and Si. No quadrupole coupling is given for Hf, as the field gradient there depends too much on the PAW file or on spin–orbit coupling. The calculation is scalar-relativistic, with no spin–orbit coupling, and so has no g shift and no orbital term. It has no vibrations either. Nuclear spins, moments and abundances are from EasySpin's table, after Stone (IAEA INDC(NDS)-0658 and 0650).", "lab_check": "For nuclei other than transition-metal guests' own, the method passed its check against 73 measured couplings of 45 centres: HSE06's median error in a coupling's size was 7%, with 65 within 30%. DD-PBE0's was 7%, r²SCAN's 10% and PBEsol's 19%. HSE06's median error in 16 measured quadrupole couplings' sizes was 8%, and 58 of 71 centres had the point group of their source's model. Signs weren't checked, and many of the measured values were read from abstracts or from others' tables. Another 8 measured centres have no finished calculation.", "known_error": "In tests in HSE06 on a few centres, the largest coupling of the atom with the most spin changed by up to 7% in a cell twice as large (5 centres, in SiC, AlN, Si₃N₄ and HfO₂), by up to 3% with a higher cutoff and finer grids (9 centres), and by under 1% when relaxed further (10). In the first two of those tests, weaker couplings changed by up to 11% and 6%. All of those were at the Γ point. For five more centres in smaller cells of InGaZnO₄, In₂O₃ and ZnO, three of them at a mean-value point, the higher cutoff and finer grids changed none by over 4%. In narrower gaps the spin reaches further, and the errors are larger: for Se⁺ in Si, in PBEsol, 512 sites on a mesh changed the nearest Si's coupling by about 20%, and a weaker one by over a factor of two. Each PAW file was tested on a few small radicals or free ions, against all-electron X2C in PySCF in the same functional, with the coupling's operator by our own code. Each isotope below has VASP's error in a for the worst test with s-like spin, and for the worst with pure p or d spin, whose a comes from polarisation alone, where there was such a test. Those errors are percentages of the all-electron HSE06 value, and a positive one lies on the side away from zero. With p or d spin, much of r²SCAN's and PBEsol's difference from HSE06 in a is this error in the core's treatment, so b and the atoms' spins compare the functionals more fairly. The field gradients weren't tested in that way. Quadrupole couplings of B, Zn, Ga, Ge and In may be somewhat off. Searching 61 defects again, with three times the random moves, found a lower state at 7 of their 183 stable charges (4%).", "definitions": "Couplings are for H = S·A·I, with the state's whole spin S, and include the sign of the isotope's magnetic moment. The isotropic part a is the contact term. The axial part b is half of the dipolar principal value of largest size, so an axial tensor has a + 2b along its axis and a − b across it. At g = 2, 28.0 MHz splits a line by 1 mT. Vzz is the electric field gradient's principal value of largest size, and η is |Vxx − Vyy|/|Vzz|. In the methods other than HSE06, b and Vzz are from the principal values whose axes lie nearest to HSE06's. An atom's spin is the net spin, in electrons, of all the space that is nearer to it than to any other atom, so a vacancy's is shared among its neighbours. The parts by angular momentum are those within its PAW sphere, which misses much of a diffuse orbital and can take in some of a neighbour's. Places are in Å from the defect's middle. They and the axes are in the Cartesian frame of the primitive cell below. A small v is a vacancy.", "structure_in_HSE06": {"in_words": "One Si lies 0.53 Å from a 7-fold site of Hf, with 4 O at 1.65 to 1.71 Å. One Si lies 0.38 Å from a 7-fold site of Hf, with 5 O at 1.70 to 1.89 Å. Those two atoms are 4.28 Å apart. Of the host's other atoms, these have drawn apart: Hf–O from 2.24 to 2.94 Å.", "atoms_as_element_x_y_z_spin": ["Si 0.34 1.57 -1.42 0.00", "Si -0.34 -1.57 1.42 -0.01", "O 1.63 0.57 -1.17 0.00", "O 0.91 2.94 -2.15 0.00", "O -0.74 0.61 -2.25 0.00", "O 0.43 -2.79 0.53 0.00", "O 0.40 2.08 0.22 0.00", "O 0.17 -2.03 3.01 0.00", "O -1.24 -0.71 0.18 0.51", "O 0.97 -0.39 1.49 0.01", "O -1.91 -2.43 2.03 0.00", "O -1.76 0.27 2.49 0.01", "O -1.93 -2.57 -0.62 0.44", "O -1.91 2.82 -0.32 0.00", "O -1.48 2.91 -3.25 0.00", "Hf 2.25 1.14 0.79 0.00"]}, "spin_on_all_atoms_by_element": {"HSE06": {"Hf": -0.02, "O": 1.03, "Si": -0.01}, "DD-PBE0": {"Hf": -0.02, "O": 1.02, "Si": -0.01}, "r²SCAN": {"Hf": -0.02, "O": 1.02, "Si": -0.01}, "PBEsol": {"Hf": -0.01, "O": 1.01, "Si": 0.0}}, "isotopes": {"²⁹Si": {"I": "1/2", "γ/2π_MHz/T": -8.465, "natural_abundance_percent": 4.6832, "tests_on_radicals": {"with s-like spin": {"all_electron_a_in_HSE06_MHz": -416, "VASP's_error_percent": {"HSE06": 1, "r²SCAN": -5, "PBEsol": 2}}, "with pure p spin": {"all_electron_a_in_HSE06_MHz": -145, "VASP's_error_percent": {"HSE06": 3, "r²SCAN": -15, "PBEsol": 8}}, "VASP's_error_in_b_in_HSE06_percent": -1}}, "¹⁷O": {"I": "5/2", "γ/2π_MHz/T": -5.774, "Q_barn": -0.0256, "natural_abundance_percent": 0.038, "tests_on_radicals": {"with s-like spin": {"all_electron_a_in_HSE06_MHz": -275, "VASP's_error_percent": {"HSE06": 3, "r²SCAN": 15, "PBEsol": 6}}, "with pure p spin": {"all_electron_a_in_HSE06_MHz": -58.8, "VASP's_error_percent": {"HSE06": 5, "r²SCAN": 69, "PBEsol": 19}}, "VASP's_error_in_b_in_HSE06_percent": 2}}, "¹⁷⁷Hf": {"I": "7/2", "γ/2π_MHz/T": 1.728, "Q_barn": 3.37, "natural_abundance_percent": 18.6, "tests_on_radicals": {"with pure d spin": "none", "with s-like spin": {"all_electron_a_in_HSE06_MHz": 511, "VASP's_error_percent": {"HSE06": 10, "r²SCAN": 10, "PBEsol": 12}}, "VASP's_error_in_b_in_HSE06_percent": -7}}}, "about_the_shells": "No symmetry was imposed on the runs. The approximate point group has those of the crystal's operations that keep the nearby atoms within 0.07 Å (0.2 Å in a flexible network, if its bonds match), and the main spins and their couplings within 15%, in HSE06 or on a mesh if one was run. Spins and tensors are averaged over it, since the supercell and its k-point often have less symmetry than the defect. Where they split like nuclei by more than that, the group found is too low. A shell is the nuclei of one element that lie about as far from the defect's middle and whose principal values match within about 5% of the largest, by symmetry or by chance. Its values are their mean, and its place, neighbours and axis are those of one of them. Only the defect's own atoms, those with the most spin and the most strongly coupled are given, and none that lies nearly as close to the defect's image in the next cell. The values are for one frozen structure, whose spin can be gathered on fewer atoms than ESR finds. A real centre that hops or tunnels between like distortions shows their average, and one on another of the host's sites may differ.", "approximate_point_group": "C1", "shells": [{"nucleus": "²⁹Si", "count": 1, "role": "the defect's own", "place_Å": "-0.34 -1.57 1.42", "from_the_nearest_atom_with_the_most_spin_Å": 1.75, "neighbours": "5 O at 1.70 to 1.89 Å", "spin_on_each_atom": {"HSE06": -0.007, "DD-PBE0": -0.006, "r²SCAN": -0.007, "PBEsol": -0.004}, "spin_in_its_sphere_in_HSE06": {"s": -0.002, "p": -0.004}, "isotropic_a_MHz": {"HSE06": 18.2, "DD-PBE0": 17.7, "r²SCAN": 18.8, "PBEsol": 15.5}, "axial_b_MHz": {"HSE06": -0.62, "DD-PBE0": -0.63, "r²SCAN": -0.59, "PBEsol": -0.61}, "principal_values_in_HSE06_MHz": [19.0, 18.6, 16.9], "axis_of_b_in_HSE06": "0.49 0.04 0.87"}, {"nucleus": "²⁹Si", "count": 1, "role": "the defect's own", "place_Å": "0.34 1.57 -1.42", "from_the_nearest_atom_with_the_most_spin_Å": 3.2, "neighbours": "4 O at 1.65 to 1.71 Å", "spin_on_each_atom": {"HSE06": 0.0, "DD-PBE0": 0.0, "r²SCAN": 0.0, "PBEsol": 0.0}, "isotropic_a_MHz": {"HSE06": 0.2, "DD-PBE0": 0.21, "r²SCAN": 0.17, "PBEsol": 0.27}, "axial_b_MHz": {"HSE06": -0.28, "DD-PBE0": -0.28, "r²SCAN": -0.27, "PBEsol": -0.26}, "principal_values_in_HSE06_MHz": [0.51, 0.46, -0.36], "axis_of_b_in_HSE06": "0.47 0.74 -0.48"}, {"nucleus": "¹⁷O", "count": 1, "role": "the one with the most spin in HSE06", "place_Å": "-1.24 -0.71 0.18", "neighbours": "1 Si at 1.75 Å and 2 Hf at 2.27 to 2.59 Å", "spin_on_each_atom": {"HSE06": 0.515, "DD-PBE0": 0.509, "r²SCAN": 0.489, "PBEsol": 0.457}, "spin_in_its_sphere_in_HSE06": {"s": 0.011, "p": 0.439}, "isotropic_a_MHz": {"HSE06": -58.5, "DD-PBE0": -55.1, "r²SCAN": -81.3, "PBEsol": -36.5}, "core's_part_of_a_in_HSE06_MHz": 72.0, "axial_b_MHz": {"HSE06": -83.9, "DD-PBE0": -83.0, "r²SCAN": -79.8, "PBEsol": -71.9}, "principal_values_in_HSE06_MHz": [-226, 25.6, 25.3], "axis_of_b_in_HSE06": "0.40 0.86 0.30", "quadrupole_coupling_eQVzz/h_MHz": {"HSE06": 7.95, "DD-PBE0": 7.86, "r²SCAN": 7.43, "PBEsol": 6.9}, "η_in_HSE06": 0.72}, {"nucleus": "¹⁷O", "count": 1, "place_Å": "-1.93 -2.57 -0.62", "from_the_nearest_atom_with_the_most_spin_Å": 2.13, "neighbours": "3 Hf at 2.07 to 2.17 Å and 1 O at 2.13 Å", "spin_on_each_atom": {"HSE06": 0.445, "DD-PBE0": 0.444, "r²SCAN": 0.437, "PBEsol": 0.418}, "spin_in_its_sphere_in_HSE06": {"s": 0.012, "p": 0.382}, "isotropic_a_MHz": {"HSE06": -75.4, "DD-PBE0": -71.9, "r²SCAN": -92.5, "PBEsol": -51.1}, "core's_part_of_a_in_HSE06_MHz": 62.4, "axial_b_MHz": {"HSE06": -73.0, "DD-PBE0": -72.8, "r²SCAN": -71.6, "PBEsol": -66.1}, "principal_values_in_HSE06_MHz": [-221, -2.69, -2.16], "axis_of_b_in_HSE06": "0.37 0.73 0.58", "quadrupole_coupling_eQVzz/h_MHz": {"HSE06": -6.13, "DD-PBE0": -6.12, "r²SCAN": -5.89, "PBEsol": -5.44}, "η_in_HSE06": 0.05}, {"nucleus": "¹⁷⁷Hf", "count": 1, "place_Å": "-2.36 -0.92 -1.79", "from_the_nearest_atom_with_the_most_spin_Å": 2.27, "neighbours": "7 O at 2.01 to 2.27 Å", "spin_on_each_atom": {"HSE06": -0.014, "DD-PBE0": -0.013, "r²SCAN": -0.012, "PBEsol": -0.009}, "spin_in_its_sphere_in_HSE06": {"s": -0.001, "p": -0.001, "d": -0.013}, "isotropic_a_MHz": {"HSE06": -21.5, "DD-PBE0": -20.6, "r²SCAN": -18.9, "PBEsol": -14.9}, "axial_b_MHz": {"HSE06": -1.01, "DD-PBE0": -0.97, "r²SCAN": -0.94, "PBEsol": -0.74}, "principal_values_in_HSE06_MHz": [-23.5, -20.7, -20.3], "axis_of_b_in_HSE06": "0.34 -0.47 0.82"}, {"nucleus": "¹⁷O", "count": 1, "place_Å": "-3.61 -4.69 -1.12", "from_the_nearest_atom_with_the_most_spin_Å": 4.8, "neighbours": "3 Hf at 2.02 to 2.17 Å", "spin_on_each_atom": {"HSE06": 0.02, "DD-PBE0": 0.02, "r²SCAN": 0.026, "PBEsol": 0.032}, "spin_in_its_sphere_in_HSE06": {"s": 0.001, "p": 0.017}, "isotropic_a_MHz": {"HSE06": -4.11, "DD-PBE0": -4.01, "r²SCAN": -5.69, "PBEsol": -3.6}, "core's_part_of_a_in_HSE06_MHz": 2.82, "axial_b_MHz": {"HSE06": -3.54, "DD-PBE0": -3.64, "r²SCAN": -4.48, "PBEsol": -5.12}, "principal_values_in_HSE06_MHz": [-11.2, -0.62, -0.51], "axis_of_b_in_HSE06": "0.65 0.76 -0.01", "quadrupole_coupling_eQVzz/h_MHz": {"HSE06": -0.63, "DD-PBE0": -0.6, "r²SCAN": -0.5, "PBEsol": -0.53}, "η_in_HSE06": 0.99}, {"nucleus": "¹⁷O", "count": 1, "place_Å": "-1.76 0.27 2.49", "from_the_nearest_atom_with_the_most_spin_Å": 2.56, "neighbours": "3 Hf at 2.06 to 2.18 Å", "spin_on_each_atom": {"HSE06": 0.012, "DD-PBE0": 0.012, "r²SCAN": 0.016, "PBEsol": 0.02}, "spin_in_its_sphere_in_HSE06": {"s": 0.001, "p": 0.011}, "isotropic_a_MHz": {"HSE06": -5.08, "DD-PBE0": -5.07, "r²SCAN": -6.03, "PBEsol": -5.35}, "core's_part_of_a_in_HSE06_MHz": 1.7, "axial_b_MHz": {"HSE06": -2.35, "DD-PBE0": -2.4, "r²SCAN": -2.88, "PBEsol": -3.29}, "principal_values_in_HSE06_MHz": [-9.78, -2.77, -2.69], "axis_of_b_in_HSE06": "-0.42 0.30 0.85", "quadrupole_coupling_eQVzz/h_MHz": {"HSE06": -1.0, "DD-PBE0": -1.02, "r²SCAN": -1.09, "PBEsol": -1.11}, "η_in_HSE06": 0.79}, {"nucleus": "¹⁷⁷Hf", "count": 1, "place_Å": "-0.19 -3.52 -1.41", "from_the_nearest_atom_with_the_most_spin_Å": 3.39, "neighbours": "7 O at 2.03 to 2.27 Å", "spin_on_each_atom": {"HSE06": -0.002, "DD-PBE0": -0.001, "r²SCAN": -0.001, "PBEsol": 0.001}, "spin_in_its_sphere_in_HSE06": {"d": -0.003}, "isotropic_a_MHz": {"HSE06": -7.66, "DD-PBE0": -7.33, "r²SCAN": -8.32, "PBEsol": -6.79}, "axial_b_MHz": {"HSE06": 0.74, "DD-PBE0": 0.75, "r²SCAN": 0.75, "PBEsol": 0.8}, "principal_values_in_HSE06_MHz": [-8.7, -8.08, -6.18], "axis_of_b_in_HSE06": "0.95 0.30 0.05"}], "agreement_between_methods": {"about": "Each is against HSE06. The overlap is 1 − Σ|s − s′|/Σ(|s| + |s′|) over all atoms, and is 1 where their spins are the same. The counts and the mean are over the shells above that have a principal value of 5 MHz or more in HSE06, and the mean is of the changes' sizes, in the principal value whose axis lies nearest to that of HSE06's largest. DD-PBE0 has nearly HSE06's share of exact exchange in this host, so their agreement is little test.", "DD-PBE0": {"overlap_of_the_atoms'_spins": 0.99, "shells_with_the_same_sign_of_a": "7 of 7", "same_strongest_shell": true, "mean_change_in_the_largest_principal_value_percent": 2}, "r²SCAN": {"overlap_of_the_atoms'_spins": 0.97, "shells_with_the_same_sign_of_a": "7 of 7", "same_strongest_shell": true, "mean_change_in_the_largest_principal_value_percent": 12}, "PBEsol": {"overlap_of_the_atoms'_spins": 0.92, "shells_with_the_same_sign_of_a": "7 of 7", "same_strongest_shell": false, "mean_change_in_the_largest_principal_value_percent": 20}}, "host_crystal": {"space_group": "P2_1/c", "primitive_cell_Å": ["5.1136 0.0000 -0.0068", "0.0000 5.1816 0.0000", "-0.8647 0.0000 5.2237"], "supercell_matrix": [[-1, 2, -1], [1, 2, 1], [2, -1, -1]], "nearest_image_Å": 12.4}, "run_times": ["a rough start in PBEsol or PBEsol+U, an HSE06 relaxation, and the couplings in HSE06 and then in the three other methods, in VASP (144 atoms): 11,907 s on 16 vCPUs (AMD EPYC)."]}